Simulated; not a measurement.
{"formula": "CsPbI3", "space_group": "Pnma", "property": "an insulator's quasiparticle gap, as photoemission measures it", "method": {"name": "G₀W₀, starting from the crystal as relaxed in r²SCAN+rVV10", "program": "dft", "settings": {"start": "HSE06"}, "as_run": ["G₀W₀ from HSE06, by the DFT code, on the structure that r²SCAN+rVV10 relaxed in the DFT code, with the screening's full dependence on frequency and without spin–orbit coupling or phonons."], "by_quantity": ["band gap, least direct gap: G₀W₀ from HSE06"], "in_general": "One step of many-body perturbation theory corrects a starting functional's band edges for screened exchange and correlation. Excitons, phonons and spin–orbit coupling, which usually lower absorption edges, are left out. Started from r²SCAN it averaged 0.1 eV above 24 simple solids' measured gaps, and started from HSE06 0.3, scattering by 0.2. From r²SCAN, shallow filled d levels left gaps too narrow, by 1.4 eV in CuCl and 0.5 in ZnO, probably partly because our basis is incomplete. The DFT code calculates the quasiparticle levels. Our own scripts extrapolate them in plane waves and k-points, interpolate the corrections onto the crystal's denser bands, and for heavy atoms may estimate spin–orbit coupling from its effect in r²SCAN.", "caveats": ["Two forms have this group. This is the yellow one, and the black perovskite is calculated apart."]}, "notes": ["G₀W₀ from HSE06, by the DFT code, on the structure that r²SCAN+rVV10 relaxed in the DFT code, with the screening's full dependence on frequency and without spin–orbit coupling or phonons."], "structure": {"cell": {"a": 10.448, "b": 4.789, "c": 17.746}, "sites": [["Cs", "4c", 0.0836, 0.25, 0.1715], ["Pb", "4c", 0.3396, 0.25, 0.9391], ["I", "4c", 0.1999, 0.25, 0.7862], ["I", "4c", 0.3385, 0.25, 0.5022], ["I", "4c", 0.4669, 0.25, 0.1142]], "relaxed_in": "r²SCAN+rVV10", "starting_structure": "a measured one from the Crystallography Open Database"}, "values": {"band_gap_by_G₀W₀_from_HSE06_in_eV": 4.08, "least_direct_gap_by_G₀W₀_from_HSE06_in_eV": 4.14, "excess_of_the_least_direct_gap_over_the_band_gap_by_G₀W₀_from_HSE06_in_eV": 0.06}, "notes_on_the_results": {"notes": ["Band gap by G₀W₀: 4.08 eV, indirect, from a point near k = (0, 0.17, 0) to the zone-boundary point k = (0.5, 0, 0). The least direct gap is 4.14 eV, at a point near k = (0.39, 0, 0). Here k is in the reciprocal axes of the conventional cell.", "In HSE06, G₀W₀'s two edge states lie 3.20 eV apart. With bare exact exchange in place of HSE06's exchange and correlation they would lie 8.2 eV apart, so screening takes back 4.1 eV. The quasiparticles' weights Z are 0.80 at the top and 0.82 at the bottom.", "Convergence: 20 k-points, with the screening and the empty bands cut off at 100 eV, give an unconverged 3.95 eV. Extrapolating the mesh, from 8 and 20 points, changes that by −0.01 eV. Extrapolating the basis, by runs with harder PAW files and cutoffs of up to 260 eV on a coarser mesh, from r²SCAN, and by a remainder that is fitted to higher cutoffs in small cells, changes it by +0.14 eV. The numerical error is about ±0.06 eV, mostly from the basis.", "Spin–orbit coupling narrows r²SCAN's gap by 0.70 eV."], "on_the_method": {"caveats": ["The numerical error is about ±0.06 eV, mostly from the basis."], "uncertainty_of_the_calculation": {"band gap": "0.06 eV"}}}, "run_times": {"this_calculation": ["G₀W₀@HSE06 quasiparticle energies with their ground state (20 atoms, 4 k-points, 2,164 bands, 100 eV screening cutoff): 1.8 min on 16 vCPUs (AMD EPYC).", "G₀W₀@HSE06 quasiparticle energies with their ground state, 2 runs (20 atoms, 2,164 bands, 100 eV screening cutoff): 2.0 min (8 k-points) and 5.2 min (20 k-points) on 60 vCPUs (AMD EPYC).", "G₀W₀@r²SCAN quasiparticle energies with their ground state, 2 runs (20 atoms, 2 k-points): 1.7 min (2,164 bands, 100 eV screening cutoff) and 5.9 min (2,333 bands, 105 eV screening cutoff) on 16 vCPUs (Intel Xeon).", "G₀W₀@r²SCAN quasiparticle energies with their ground state, 2 runs (20 atoms, 2 k-points): 3.3 min (4,437 bands, 165 eV screening cutoff) and 8.8 min (8,617 bands, 260 eV screening cutoff) on 60 vCPUs (AMD EPYC).", "r²SCAN+rVV10 single point with band energies (20 atoms, 12 k-points, bands at 2 k-points): 23 s on 4 vCPUs (AMD EPYC).", "r²SCAN+rVV10 single point with band energies (20 atoms, 12 k-points, bands at 8 k-points): 17 s on 16 vCPUs (Intel Xeon).", "r²SCAN single point (20 atoms, 12 k-points): 16 s on 4 vCPUs (AMD EPYC).", "r²SCAN single point (20 atoms, 48 k-points): 11 s on 16 vCPUs (AMD EPYC).", "r²SCAN single point with band energies, 3 runs (20 atoms, 12 k-points): from 9 s (bands at 14 k-points) to 35 s (bands at 24 k-points) on 16 vCPUs, summing to 71 s.", "r²SCAN single point with band energies (20 atoms, 12 k-points, bands at 4 k-points): 20 s on 4 vCPUs (AMD EPYC).", "r²SCAN+SOC single point with band energies (20 atoms, 12 k-points, with a search for the band edges over many further k-points): 72 s on 16 vCPUs (Intel Xeon).", "Together these used 23 vCPU-hours."]}}